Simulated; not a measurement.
{"formula": "Ag2CdSiTe3S", "space_group": "Cm", "property": "electronic permittivity and Born charges", "method": {"name": "HSE06 perturbation theory, with the ions held, on the structure from r²SCAN+rVV10", "program": "dft", "known_error": "In our tests of HSE06 on 19 crystals without moments, the electronic permittivity was typically 2% from the measured one, and at worst 35% too low."}, "notes": ["Those differ slightly, which adds to the error of any difference between the runs, and can by itself fail a check.", "The structure's stability wasn't tested in HSE06.", "The values leave out spin–orbit coupling.", "The remaining notes are on the crystal's structure and ground state.", "r²SCAN+rVV10 puts Cu's and Ag's filled d levels too high, so such a compound's gap is typically 0.6 to 1.1 eV too narrow, and can close."], "caution": "Some of these results are doubtful; see the notes after them.", "values": {"electronic_permittivity": null, "refractive_index": null, "principal_refractive_indices": null, "birefringence": null, "reflectance_below_the_gap": null, "electronic_polarisability_Å3_per_formula_unit": null, "electronic_permittivity_tensor": null, "born_charges_e": null}, "structure": {"cell": {"a": 8.512, "b": 8.705, "c": 7.389, "beta": 124}, "sites": [["Ag", "4b", 0, 0.221, 0], ["Cd", "2a", 0.5042, 0, 0.465], ["Si", "2a", 0.0198, 0, 0.4628], ["Te", "2a", 0.6597, 0, 0.2077], ["Te", "4b", 0.1175, 0.2275, 0.7153], ["S", "2a", 0.1288, 0, 0.2621]], "relaxed_in": "r²SCAN+rVV10", "starting_structure": "a calculated one from the Open Quantum Materials Database"}, "ground_state": {"method": "r²SCAN+rVV10", "program": "dft", "energy_above_hull_meV_per_atom": 63, "magnetic_order": "none"}, "notes_on_the_results": {"notes": ["The numbers that follow are only as calculated, and are too unsure to count as results. The response to a field didn't converge with the k-points of our usual mesh, and no finer one was run.", "Electronic permittivity ε∞, with the ions held: 7.48 along b, and from 6.78 to 7.32 in the plane of a and c, with a mean of 7.19. Well below the gap and above the vibrations, the mean gives a refractive index of 2.682, and the birefringence is 0.131.", "Born charges in e, as means over directions: Ag +1.10, Cd +2.38 (principal values +1.65, +2.75 and +2.75), Si +2.53, Te1 −1.56 (principal values −2.19, −1.38 and −1.12), Te2 −1.58 (principal values −2.35, −1.47 and −0.92), S −2.39 (principal values −3.50, −1.98 and −1.69).", "Where the gap without exact exchange is narrow or closed, as it is here, HSE06's electronic permittivity can be far off."]}, "run_times": {"this_property": ["HSE06 single point (8 atoms, 36 k-points): 22 s on 16 vCPUs (AMD EPYC).", "HSE06 DFPT permittivity and Born charges with their ground state (8 atoms, 36 k-points): 15 min on 16 vCPUs (AMD EPYC).", "r²SCAN DFPT permittivity and Born charges with their ground state (8 atoms, 36 k-points): 73 s on 16 vCPUs (AMD EPYC).", "r²SCAN DFPT permittivity and Born charges with their ground state (8 atoms, 100 k-points, further k-points of its own for the field's response): 2.5 min on 16 vCPUs (AMD EPYC).", "Together these used 5.2 vCPU-hours."]}}